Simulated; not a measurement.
{"series": "A molecule breaks one of a surface atom's bonds (the proton's relay: H₂O; the surface: α-cristobalite SiO₂(101) with 4.9 single silanols per nm²; the site: 1; the bond: to *O (a back bond); the atom's end groups: F₂; the atom's bonds to the solid: 2; the earlier steps: 1 × HF)", "what_changes": "the etchant", "about": "These values are gathered from the members' own records, and the series may have further members that aren't given here. A pair of members is compared in the methods that have both. The methods disagree on it if two put it in opposite orders, each by more than any stated margin, and it's otherwise too close to tell if one is within that margin. Signs are counted likewise. A percentage is null where the mean size is within the margin. Agreement between methods doesn't show that they're right.", "quantities": [{"quantity": "the largest rise on the whole way from the reactants to the products, any desorption included, in eV", "methods_and_checks": ["Plane-wave PAW DFT on slabs in the DFT code, with no zero-point terms. A learned potential proposed the structures, r²SCAN+rVV10 converged them, and any other method is a single point on those. Where 17 saddles from the same search were set against experiments, mostly for small molecules on silicon and metals, r²SCAN+rVV10's energy from the gas was off by 0.38 eV on average (70% of their mean size), and too low in 16. Against seven measured activation energies of eliminations from silanes, halodisilanes and germanes in the gas, r²SCAN+rVV10 with zero-point terms was off by 0.18 eV on average (8%), and missed our mark on the changes between like reactions (0.28 eV off, or about 100% of their mean size). On those molecules ωB97M-V (7%) and CCSD(T) (5%) met our marks. The highest step of one atom's removal didn't predict the measured activation energies of eight whole etches of Si and SiO₂, and missed our mark. Three of those, all by halogens or their atoms, had a stage for which no path to a stable product was found, and the other five were off by 0.8 eV on average (about 80%). RPBE has no dispersion term, so can put a state that dispersion binds, as it does a large adsorbed molecule, far too high. The methods' agreement is therefore also counted without it. A value “on a cluster” is a hybrid's on the slab, corrected to the named method on a cluster that is cut from it, and so isn't independent of that hybrid's."], "members": [{"member": "HCl", "note": "Its own record lists a doubt. Its path starts with one bond already parted, for which no saddle was located. In its adsorbed state a proton is shared or has passed to a base. It includes the relay's own desorption. In r²SCAN+rVV10 its surface after the step lies 0.24 eV above the lowest product found, so a better way to the gas may need up to that much less.", "r²SCAN+rVV10": 1.3, "CCSD(T) on a cluster": 1.09, "HSE06-D3(BJ)": 1.29, "rev-vdW-DF2": 1.28, "RPBE": 1.24, "ωB97M-V": 1.08}, {"member": "HF", "note": "Its own record lists a doubt. It includes the relay's own desorption.", "r²SCAN+rVV10": 0.9, "CCSD(T) on a cluster": 0.96, "HSE06-D3(BJ)": 0.96, "rev-vdW-DF2": 0.93, "RPBE": 1.27, "ωB97M-V": 0.81}], "agreement": {"margin": 0.03, "all methods but CCSD(T) on a cluster and RPBE": {"on_each_member's_sign": {"agree": 2, "disagree": 0}, "on_each_pair's_order": {"agree": 1, "disagree": 0}}, "all methods": {"on_each_member's_sign": {"agree": 2, "disagree": 0}, "on_each_pair's_order": {"agree": 0, "disagree": 0, "too_close_to_tell": 1}}, "HSE06-D3(BJ) against r²SCAN+rVV10": {"on_each_member's_sign": {"agree": 2, "disagree": 0}, "on_each_pair's_order": {"agree": 1, "disagree": 0}, "mean_difference": 0.025, "mean_absolute_difference_as_percent_of_the_mean_size": 3.2, "mean_absolute_difference_in_changes_between_members_as_percent_of_their_mean_size": 17.5}, "rev-vdW-DF2 against r²SCAN+rVV10": {"on_each_member's_sign": {"agree": 2, "disagree": 0}, "on_each_pair's_order": {"agree": 1, "disagree": 0}, "mean_difference": 0.005, "mean_absolute_difference_as_percent_of_the_mean_size": 2.3, "mean_absolute_difference_in_changes_between_members_as_percent_of_their_mean_size": 12.5}, "ωB97M-V against r²SCAN+rVV10": {"on_each_member's_sign": {"agree": 2, "disagree": 0}, "on_each_pair's_order": {"agree": 1, "disagree": 0}, "mean_difference": -0.155, "mean_absolute_difference_as_percent_of_the_mean_size": 14.1, "mean_absolute_difference_in_changes_between_members_as_percent_of_their_mean_size": 32.5}, "CCSD(T) on a cluster against r²SCAN+rVV10": {"on_each_member's_sign": {"agree": 2, "disagree": 0}, "on_each_pair's_order": {"agree": 1, "disagree": 0}, "mean_difference": -0.075, "mean_absolute_difference_as_percent_of_the_mean_size": 12.3, "mean_absolute_difference_in_changes_between_members_as_percent_of_their_mean_size": 67.5}, "RPBE against r²SCAN+rVV10": {"on_each_member's_sign": {"agree": 2, "disagree": 0}, "on_each_pair's_order": {"agree": 0, "disagree": 0, "too_close_to_tell": 1}, "mean_difference": 0.155, "mean_absolute_difference_as_percent_of_the_mean_size": 19.5, "mean_absolute_difference_in_changes_between_members_as_percent_of_their_mean_size": 107.5}}}, {"quantity": "the adsorption energy, in eV", "methods_and_checks": ["Plane-wave PAW DFT on slabs in the DFT code, with no zero-point terms. A learned potential proposed the structures, r²SCAN+rVV10 converged them, and any other method is a single point on those. Where 17 saddles from the same search were set against experiments, mostly for small molecules on silicon and metals, r²SCAN+rVV10's energy from the gas was off by 0.38 eV on average (70% of their mean size), and too low in 16. Against seven measured activation energies of eliminations from silanes, halodisilanes and germanes in the gas, r²SCAN+rVV10 with zero-point terms was off by 0.18 eV on average (8%), and missed our mark on the changes between like reactions (0.28 eV off, or about 100% of their mean size). On those molecules ωB97M-V (7%) and CCSD(T) (5%) met our marks. The highest step of one atom's removal didn't predict the measured activation energies of eight whole etches of Si and SiO₂, and missed our mark. Three of those, all by halogens or their atoms, had a stage for which no path to a stable product was found, and the other five were off by 0.8 eV on average (about 80%). RPBE has no dispersion term, so can put a state that dispersion binds, as it does a large adsorbed molecule, far too high. The methods' agreement is therefore also counted without it. A value “on a cluster” is a hybrid's on the slab, corrected to the named method on a cluster that is cut from it, and so isn't independent of that hybrid's."], "members": [{"member": "HCl", "note": "Its own record lists a doubt. Its path starts with one bond already parted, for which no saddle was located. In its adsorbed state a proton is shared or has passed to a base.", "r²SCAN+rVV10": -1.03, "CCSD(T) on a cluster": -0.69, "HSE06-D3(BJ)": -0.98, "rev-vdW-DF2": -0.95, "RPBE": -0.35, "ωB97M-V": -0.77}, {"member": "HF", "note": "Its own record lists a doubt.", "r²SCAN+rVV10": -1.32, "CCSD(T) on a cluster": -1.09, "HSE06-D3(BJ)": -1.23, "rev-vdW-DF2": -1.24, "RPBE": -0.7, "ωB97M-V": -1.14}], "agreement": {"margin": 0.03, "all methods but CCSD(T) on a cluster and RPBE": {"on_each_member's_sign": {"agree": 2, "disagree": 0}, "on_each_pair's_order": {"agree": 1, "disagree": 0}}, "all methods": {"on_each_member's_sign": {"agree": 2, "disagree": 0}, "on_each_pair's_order": {"agree": 1, "disagree": 0}}, "HSE06-D3(BJ) against r²SCAN+rVV10": {"on_each_member's_sign": {"agree": 2, "disagree": 0}, "on_each_pair's_order": {"agree": 1, "disagree": 0}, "mean_difference": 0.07, "mean_absolute_difference_as_percent_of_the_mean_size": 6.0, "mean_absolute_difference_in_changes_between_members_as_percent_of_their_mean_size": 13.8}, "rev-vdW-DF2 against r²SCAN+rVV10": {"on_each_member's_sign": {"agree": 2, "disagree": 0}, "on_each_pair's_order": {"agree": 1, "disagree": 0}, "mean_difference": 0.08, "mean_absolute_difference_as_percent_of_the_mean_size": 6.8, "mean_absolute_difference_in_changes_between_members_as_percent_of_their_mean_size": 0.0}, "ωB97M-V against r²SCAN+rVV10": {"on_each_member's_sign": {"agree": 2, "disagree": 0}, "on_each_pair's_order": {"agree": 1, "disagree": 0}, "mean_difference": 0.22, "mean_absolute_difference_as_percent_of_the_mean_size": 18.7, "mean_absolute_difference_in_changes_between_members_as_percent_of_their_mean_size": 27.6}, "CCSD(T) on a cluster against r²SCAN+rVV10": {"on_each_member's_sign": {"agree": 2, "disagree": 0}, "on_each_pair's_order": {"agree": 1, "disagree": 0}, "mean_difference": 0.285, "mean_absolute_difference_as_percent_of_the_mean_size": 24.3, "mean_absolute_difference_in_changes_between_members_as_percent_of_their_mean_size": 37.9}, "RPBE against r²SCAN+rVV10": {"on_each_member's_sign": {"agree": 2, "disagree": 0}, "on_each_pair's_order": {"agree": 1, "disagree": 0}, "mean_difference": 0.65, "mean_absolute_difference_as_percent_of_the_mean_size": 55.3, "mean_absolute_difference_in_changes_between_members_as_percent_of_their_mean_size": 20.7}}}, {"quantity": "the reaction energy, in eV", "methods_and_checks": ["Plane-wave PAW DFT on slabs in the DFT code, with no zero-point terms. A learned potential proposed the structures, r²SCAN+rVV10 converged them, and any other method is a single point on those. Where 17 saddles from the same search were set against experiments, mostly for small molecules on silicon and metals, r²SCAN+rVV10's energy from the gas was off by 0.38 eV on average (70% of their mean size), and too low in 16. Against seven measured activation energies of eliminations from silanes, halodisilanes and germanes in the gas, r²SCAN+rVV10 with zero-point terms was off by 0.18 eV on average (8%), and missed our mark on the changes between like reactions (0.28 eV off, or about 100% of their mean size). On those molecules ωB97M-V (7%) and CCSD(T) (5%) met our marks. The highest step of one atom's removal didn't predict the measured activation energies of eight whole etches of Si and SiO₂, and missed our mark. Three of those, all by halogens or their atoms, had a stage for which no path to a stable product was found, and the other five were off by 0.8 eV on average (about 80%). RPBE has no dispersion term, so can put a state that dispersion binds, as it does a large adsorbed molecule, far too high. The methods' agreement is therefore also counted without it. A value “on a cluster” is a hybrid's on the slab, corrected to the named method on a cluster that is cut from it, and so isn't independent of that hybrid's."], "members": [{"member": "HCl", "note": "Its own record lists a doubt. In its adsorbed state a proton is shared or has passed to a base. It's to the lowest product found, which is at another bond or site than the path. The path's own is +0.26 eV in r²SCAN+rVV10.", "r²SCAN+rVV10": 0.02, "CCSD(T) on a cluster": 0.12, "HSE06-D3(BJ)": 0.02, "rev-vdW-DF2": 0.03, "RPBE": 0.25, "ωB97M-V": 0.06}, {"member": "HF", "note": "Its own record lists a doubt. It's to the lowest product found, which is at another bond or site than the path. The path's own is -0.43 eV in r²SCAN+rVV10.", "r²SCAN+rVV10": -0.5, "CCSD(T) on a cluster": -0.43, "HSE06-D3(BJ)": -0.39, "rev-vdW-DF2": -0.44, "RPBE": -0.29, "ωB97M-V": -0.43}], "agreement": {"margin": 0.03, "all methods but CCSD(T) on a cluster and RPBE": {"on_each_member's_sign": {"agree": 1, "disagree": 0, "too_close_to_tell": 1}, "on_each_pair's_order": {"agree": 1, "disagree": 0}}, "all methods": {"on_each_member's_sign": {"agree": 1, "disagree": 0, "too_close_to_tell": 1}, "on_each_pair's_order": {"agree": 1, "disagree": 0}}, "HSE06-D3(BJ) against r²SCAN+rVV10": {"on_each_member's_sign": {"agree": 1, "disagree": 0, "too_close_to_tell": 1}, "on_each_pair's_order": {"agree": 1, "disagree": 0}, "mean_difference": 0.055, "mean_absolute_difference_as_percent_of_the_mean_size": 21.2, "mean_absolute_difference_in_changes_between_members_as_percent_of_their_mean_size": 21.2}, "rev-vdW-DF2 against r²SCAN+rVV10": {"on_each_member's_sign": {"agree": 1, "disagree": 0, "too_close_to_tell": 1}, "on_each_pair's_order": {"agree": 1, "disagree": 0}, "mean_difference": 0.035, "mean_absolute_difference_as_percent_of_the_mean_size": 13.5, "mean_absolute_difference_in_changes_between_members_as_percent_of_their_mean_size": 9.6}, "ωB97M-V against r²SCAN+rVV10": {"on_each_member's_sign": {"agree": 1, "disagree": 0, "too_close_to_tell": 1}, "on_each_pair's_order": {"agree": 1, "disagree": 0}, "mean_difference": 0.055, "mean_absolute_difference_as_percent_of_the_mean_size": 21.2, "mean_absolute_difference_in_changes_between_members_as_percent_of_their_mean_size": 5.8}, "CCSD(T) on a cluster against r²SCAN+rVV10": {"on_each_member's_sign": {"agree": 1, "disagree": 0, "too_close_to_tell": 1}, "on_each_pair's_order": {"agree": 1, "disagree": 0}, "mean_difference": 0.085, "mean_absolute_difference_as_percent_of_the_mean_size": 32.7, "mean_absolute_difference_in_changes_between_members_as_percent_of_their_mean_size": 5.8}, "RPBE against r²SCAN+rVV10": {"on_each_member's_sign": {"agree": 1, "disagree": 0, "too_close_to_tell": 1}, "on_each_pair's_order": {"agree": 1, "disagree": 0}, "mean_difference": 0.22, "mean_absolute_difference_as_percent_of_the_mean_size": 84.6, "mean_absolute_difference_in_changes_between_members_as_percent_of_their_mean_size": 3.8}}}]}